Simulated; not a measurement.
{"formula": "Ba2P2O7", "space_group": "Pnma", "property": "electric field gradients and quadrupole couplings", "method": {"name": "r²SCAN", "program": "dft", "known_error": "In our tests on 74 crystals, 83 quadrupole couplings of various elements lay typically 10% from the measured ones, and within 25% four times in five, though small ones can be far off."}, "notes": ["The gradients are for atoms at rest. Vzz is the tensor's principal value of largest size. A coupling is the size of eQVzz/h, for the isotope's tabulated quadrupole moment Q (Stone, IAEA, INDC(NDS)-0833, 2021). A site's number counts its element's sites in the structure's order.", "The remaining notes are on the crystal's structure and ground state.", "The gap in r²SCAN is typically 20 to 30% too narrow, by our tests."], "caution": "Some of these results are doubtful; see the notes after them.", "values": {"sites": {"Ba1": {"Vzz_1e21_V_per_m2": -7.92, "asymmetry": 0.45, "isotope": "137Ba", "quadrupole_coupling_size_MHz": 45.2, "highest_NQR_line_MHz": 23.4}, "Ba2": {"Vzz_1e21_V_per_m2": 3.9, "asymmetry": 0.84, "isotope": "137Ba", "quadrupole_coupling_size_MHz": 22.3, "highest_NQR_line_MHz": 12.4}, "P1": {"Vzz_1e21_V_per_m2": 5.55, "asymmetry": 0.09}, "P2": {"Vzz_1e21_V_per_m2": 4.9, "asymmetry": 0.07}, "O1": {"Vzz_1e21_V_per_m2": 12.8, "asymmetry": 0.45, "Vzz_axis": "at 24° to its shortest bond (to P)", "isotope": "17O", "quadrupole_coupling_size_MHz": 7.95, "highest_NQR_line_MHz": 2.3}, "O2": {"Vzz_1e21_V_per_m2": 7.83, "asymmetry": 0.07, "Vzz_axis": "along c (towards a neighbouring P)", "isotope": "17O", "quadrupole_coupling_size_MHz": 4.85, "highest_NQR_line_MHz": 1.45}, "O3": {"Vzz_1e21_V_per_m2": 7.68, "asymmetry": 0.06, "Vzz_axis": "towards a neighbouring P", "isotope": "17O", "quadrupole_coupling_size_MHz": 4.76, "highest_NQR_line_MHz": 1.43}, "O4": {"Vzz_1e21_V_per_m2": 7.79, "asymmetry": 0.11, "Vzz_axis": "towards a neighbouring P", "isotope": "17O", "quadrupole_coupling_size_MHz": 4.82, "highest_NQR_line_MHz": 1.44}, "O5": {"Vzz_1e21_V_per_m2": 7.73, "asymmetry": 0.15, "Vzz_axis": "towards a neighbouring P", "isotope": "17O", "quadrupole_coupling_size_MHz": 4.78, "highest_NQR_line_MHz": 1.43}}}, "structure": {"cell": {"a": 9.314, "b": 5.622, "c": 13.87}, "sites": [["Ba", "4c", 0.1389, 0.25, 0.0826], ["Ba", "4c", 0.1582, 0.25, 0.7545], ["P", "4c", 0.0472, 0.25, 0.3147], ["P", "4c", 0.2814, 0.25, 0.4569], ["O", "4c", 0.1173, 0.25, 0.4213], ["O", "4c", 0.2736, 0.25, 0.5666], ["O", "4c", 0.3865, 0.25, 0.1687], ["O", "8d", 0.0963, 0.0258, 0.2623], ["O", "8d", 0.1443, 0.5266, 0.919]], "relaxed_in": "r²SCAN", "starting_structure": "a measured one from the Crystallography Open Database"}, "ground_state": {"method": "r²SCAN", "program": "dft", "energy_above_hull_meV_per_atom": 0, "magnetic_order": "none"}, "notes_on_the_results": {"notes": ["By Löwdin's projections, O1's p orbital along the axis of Vzz holds 1.48 electrons, and the two across it 1.80 each on average; O2's p orbital along the axis of Vzz holds 1.55 electrons, and the two across it 1.76 each on average; O4's p orbital along the axis of Vzz holds 1.56 electrons, and the two across it 1.76 each on average. These counts move charge from anions to cations, so they compare only between sites with like neighbours, and to about 0.03 electron. In our tests such counts followed large changes of a gradient, but not always those of about 10%.", "Where the asymmetry is near 1, Vzz's sign and axis say little.", "The remaining notes are on the crystal's structure and ground state.", "Learned potentials relaxed some other structures of this formula and put them higher, and DFT didn't calculate them, so one may still be lower."]}, "run_times": {"this_property": ["r²SCAN single point with electric field gradients (44 atoms, 60 k-points): 19 s on 16 vCPUs (AMD EPYC).", "r²SCAN single point (44 atoms, 60 k-points): 33 s on 16 vCPUs (AMD EPYC).", "Together these used 14 vCPU-minutes."]}}